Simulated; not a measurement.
{"step": "Si3H8* + F* → SiH3SiH2SiH2* + HF*", "covered_by": "F*, 20 in the cell, or 14.8 a nm²", "face": "Mo₃Si(110)", "about": "Part of a network of reactions for the thermal atomic layer deposition of Mo3Si on itself. The slab was cut from the crystal at rev-vdW-DF2's lattice (a = 4.891 Å), and is 6.7 Å thick, with its lowest 44% of atoms held and Si outermost. In rev-vdW-DF2 it had the lowest surface energy of 15 endings of 5 low-index faces that aren't polar, each in its smallest cell, at chemical potentials midway between those of the film's equilibria with its two neighbouring solids. In rev-vdW-DF2's tests of this slab with Cl, CO and an adatom, a finer k-mesh than the energies' moved an energy of adsorption by up to 0.008 eV (0.5%), a wider cell (where the site was the same) by 0.005 eV (0.3%), and more held layers by 0.05 eV (3.1%), where the percentages are of those energies' mean size.", "method": "Plane-wave PAW DFT in our DFT code. rev-vdW-DF2 made the structures and vibrations, from starts that learned potentials proposed, and r²SCAN+rVV10, optB88-vdW and RPBE are single points on those structures. optB88-vdW is close kin to rev-vdW-DF2, so their agreement shows little. RPBE has no dispersion, so it binds large fragments too weakly, to the slab and to each other. A star marks what is adsorbed. Energies are electronic, with no zero-point energy unless they say so. PET-MAD ran with D3 dispersion. The slab is Mo48Si24, with its lowest 32 atoms held, in a cell of 1.35 nm² by 25 Å, with a dipole correction. Its k-mesh is 2×2 shifted for structures and 3×3 shifted for energies, which are extrapolated from a Gaussian smearing of 0.2 eV. Each energy had a search for lower electronic states. rev-vdW-DF2's also tested for a magnet, and the other methods have spin only where it found one. In a bond or a structure the slab's atoms are marked (s) and the layer's (l), and z is from the slab's highest atom under the layer alone. Atoms count as bonded within 1.22 times the sum of their covalent radii plus 0.1 Å, and hollows of different stacking aren't told apart. Wavenumbers are with the slab held still, so by the reduced mass the stretch of a bond to one of its atoms is too low, by up to about half where that atom is much the lighter. The layer is held still too, so the stretch of a heavy atom's bond to one of its light atoms can be several times too low. The layer's copies are spectators, and whatever the equation names is added to them. Every structure has that same count, which stay whole on the slab but are arranged anew, and its energy is taken against the layer alone, as its own search arranged it, which needn't be the lowest way. What is added can squeeze the spectators into the rest of a small cell, which can cost more than on a wide face at this coverage. Only a metal atom that is added, bare or in a complex, may bond to spectators, and not if one of its ligands is their like. Any other bond to one counts as another species, and so as another step. Whether such a layer would form, or last at a process's temperature, isn't tested here. Each reactant and product is at its lowest found, in a cell of its own with the whole layer. But Si3H8* was sought by landing the free molecule, so a lower form may lie behind a barrier. A path may pass through such a form, and the values still count from the given one.", "the_layer_alone_in_rev-vdW-DF2": {"copies_by_their_bonds": {"F to 1 Mo and 1 Si": 13, "F to 1 Si": 7}, "it_rebuilds_the_face": "It moves atoms of the slab by up to about 1.2 Å."}, "search": "The learned potential PET-MAD began 18 scans and 40 guesses with the bonds half made, tried tops in 112 further arrangements of the spectators, and refined the lowest. DFT tried 1 of its lowest paths, and a lower one may exist. Moves between sites, of the spectators too, are taken to be faster than the step.", "known_errors": ["Against 15 barriers of small molecules on Ru, Rh, Ir and NiAl, derived from measurements (three are those of functionals that match molecular beams, one of them RPBE), the mean absolute error was 0.41 eV (46% of the mean size) in rev-vdW-DF2, 0.50 (55%) in r²SCAN+rVV10, 0.35 (39%) in optB88-vdW and 0.16 (18%) in RPBE. On average rev-vdW-DF2 put the 7 from the gas 0.56 eV (77%) too low, the 5 splittings on the surface 0.29 eV (31%) too low and the 3 recombinations 0.28 eV (22%) too high. In rev-vdW-DF2, 29 differences between them of over 0.2 eV (0.87 on average) were 58% off, and 86% had the right sign. So rev-vdW-DF2 missed our pass mark (0.2 eV and 25%, with differences under 50% off and 85% right in sign). RPBE met it. Trends between faces are barely tested. No measured case had a halogen, a precursor or a large ligand, or was on Mo or a silicide.", "That check is of clean faces. Among spectators only two values were checked, water's binding among O on Ru and CO's barrier to burning among O on Rh (with 0.44 of a layer, against the measured 0.5), and the mean absolute error was 0.18 eV (20% of the mean size) in rev-vdW-DF2, 0.33 (37%) in r²SCAN+rVV10, 0.18 (21%) in optB88-vdW and 0.27 (30%) in RPBE. These are too few for a pass.", "A lower arrangement may exist. A fragment that is no step's reactant has seldom had such a start.", "Of 161 random states and tops on covered faces, a search twice as long from another seed found one lower by over 0.1 eV for 29 (18%), by 1.12 eV at most, and only a higher one for 25. It found one for 1 of the 2 that had none.", "In 14 random cases with no spin in the narrower cells, VASP's r²SCAN+rVV10 gave the saddles' heights over their two ends within 0.008 eV of this program's on average (1.0% of their mean size), and 0.04 eV at worst."], "outcome": "The top is a saddle that was converged on DFT's forces, with a negative curvature along its mode. DFT relaxations from its two sides gave the structures before and after it. Those could stop at 0.05 eV/Å, so either may be a shelf and no true minimum.", "top_above_the_reactants_eV": {"covered": {"rev-vdW-DF2": 2.43, "r²SCAN+rVV10": 2.29, "optB88-vdW": 2.71, "RPBE": 3.69, "range": "1.40 eV, 50% of their mean size (0.42 eV without RPBE)"}, "clean": {"rev-vdW-DF2": 1.6, "r²SCAN+rVV10": 1.76, "optB88-vdW": 1.65, "RPBE": 1.64}}, "top_above_the_products_eV": {"covered": {"rev-vdW-DF2": 2.06, "r²SCAN+rVV10": 1.87, "optB88-vdW": 2.06, "RPBE": 2.93, "range": "1.06 eV, 48% of their mean size (0.19 eV without RPBE)"}, "clean": {"rev-vdW-DF2": 0.62, "r²SCAN+rVV10": 0.82, "optB88-vdW": 0.55, "RPBE": 0.76}}, "reaction_energy_eV": {"covered": {"rev-vdW-DF2": 0.37, "r²SCAN+rVV10": 0.41, "optB88-vdW": 0.66, "RPBE": 0.75, "range": "0.38 eV, 69% of their mean size (0.29 eV without RPBE)", "signs": "agree"}, "clean": {"rev-vdW-DF2": 0.98, "r²SCAN+rVV10": 0.94, "optB88-vdW": 1.1, "RPBE": 0.88}}, "rise_of_the_top_from_the_clean_face_eV": {"rev-vdW-DF2": 3.06, "r²SCAN+rVV10": 2.66, "optB88-vdW": 2.84, "RPBE": 4.02, "range": "1.36 eV, 43% of their mean size (0.40 eV without RPBE)", "signs": "agree"}, "rates": {"about": "By transition-state theory, at kT/h over the highest in free energy of the top and the two sides, with no tunnelling, diffusion or count of equivalent paths. Where two fragments meet, a constant is per site, and is to be multiplied by both coverages. The adsorbate's atoms vibrate harmonically on a rigid slab, with imaginary modes and those under 50 cm⁻¹ raised to that, which understates the entropy of what is loosely bound. They leave out the layer's own vibrations and the entropy of its arrangements.", "°C": [200, 300, 400], "forward": {"rev-vdW-DF2_zero_point_change_to_the_top_eV": -0.05, "rev-vdW-DF2_prefactor_over_the_top_at_300_°C_per_s": "2.3e+10", "log10_rate_constant_per_s": {"rev-vdW-DF2": [-15.0, -10.6, -7.5], "r²SCAN+rVV10": [-13.4, -9.3, -6.4], "optB88-vdW": [-18.0, -13.1, -9.6], "RPBE": [-28.3, -21.6, -16.9], "range": [14.9, 12.3, 10.5], "range_without_RPBE": [4.6, 3.8, 3.2]}}, "backward": {"rev-vdW-DF2_zero_point_change_to_the_top_eV": -0.11, "rev-vdW-DF2_prefactor_over_the_top_at_300_°C_per_s": "3.2e+10", "log10_rate_constant_per_s": {"rev-vdW-DF2": [-10.2, -6.7, -4.2], "r²SCAN+rVV10": [-8.2, -5.0, -2.7], "optB88-vdW": [-10.1, -6.6, -4.1], "RPBE": [-19.5, -14.3, -10.7], "range": [11.3, 9.3, 8.0], "range_without_RPBE": [2.0, 1.7, 1.5]}}}, "in_rev-vdW-DF2": {"apart": {"Si3H8*": "it lies clear of the slab", "F*": "F to 1 Mo and 1 Si", "HF*": "it lies clear of the slab", "SiH3SiH2SiH2*": "Si to 2 Mo and 1 Si; H to 1 Mo"}, "along_the_path": {"before": {"eV_against_the_top_on_the_structures_mesh": -0.69, "parting_Si8–H11_Å": 1.59, "forming_H11–F12_Å": 2.38, "bonded": "Si to 1 Mo and 1 Si; Si to 2 Mo and 2 Si; H to 1 Mo; F to 1 Mo"}, "top": {"eV_against_the_top_on_the_structures_mesh": 0.0, "parting_Si8–H11_Å": 2.04, "forming_H11–F12_Å": 1.24, "bonded": "Si to 1 Mo and 1 Si; H to 1 Si; Si to 2 Mo and 2 Si; H to 1 Mo; F to 1 Mo"}, "after": {"eV_against_the_top_on_the_structures_mesh": -0.44, "parting_Si8–H11_Å": 2.52, "forming_H11–F12_Å": 0.97, "bonded": "Si to 1 Mo and 1 Si; H to 1 Si; Si to 2 Mo and 2 Si; F to 1 Mo"}}, "at_the_top": {"bonds_to_the_slab_Å": {"Si5–Si(s)": [2.56], "Si5–Mo(s)": [2.79], "H7–Si(s)": [1.83], "Si8–Mo(s)": [2.57, 2.73], "Si8–Si(s)": [2.74, 2.83], "H11–Mo(s)": [2.03], "F12–Mo(s)": [2.1]}, "own_bonds_Å": {"Si1–H2": 1.49, "Si1–H3": 1.48, "Si1–H4": 1.49, "Si1–Si5": 2.37, "Si5–H6": 1.49, "Si5–H7": 1.61, "Si5–Si8": 2.63, "Si8–H9": 1.49, "Si8–H10": 1.51, "H11–F12": 1.24}, "bader_charge_e": -0.38, "bader_charges_e": {"Si1": 2.17, "Si5": 1.0, "Si8": 1.17, "F12": -0.62}, "work_function_eV": {"the_layer_alone": 6.29, "with_it": 5.73}, "wavenumbers_cm-1": "1104i 57 84 132 166 184 188 227 238 255 279 302 417 429 483 498 525 594 631 642 760 807 835 902 907 923 952 1010 1081 1561 2068 2141 2152 2171 2176 2214", "to_the_nearest_spectators_Å": ["F12–F(l) 2.43", "H7–F(l) 2.46", "F12–F(l) 2.49"], "structure_Å": "Si1 0.00 0.00 3.46; H2 0.19 -1.40 3.94; H3 -1.44 0.35 3.35; H4 0.72 0.94 4.37; Si5 1.20 0.20 1.42; H6 2.60 0.47 1.83; H7 1.34 -1.37 1.07; Si8 0.17 2.57 0.95; H9 -0.85 2.48 2.03; H10 1.40 2.81 1.80; H11 -1.47 3.63 0.37; F12 -2.64 3.93 0.65; Mo(s) 0.57 0.93 -1.19; Si(s) 1.97 -1.12 -0.63; Mo(s) -0.24 3.86 -1.23; Si(s) -1.87 1.56 -0.72; Si(s) 2.27 3.46 -0.57; Mo(s) -3.39 3.72 -1.31; F(l) -4.88 4.63 0.05; F(l) 2.58 -3.47 1.41; F(l) -0.91 5.68 0.24"}}, "notes": ["Si3H8* is bound differently on the clean face (Si to 1 Mo; H to 1 Mo (×3); Si to 2 Mo and 2 Si), so the two faces' values are of unlike states."], "doubts": ["Some of these results are doubtful; see the notes after them."], "notes_on_the_results": {"doubts": ["Si3H8*, with the layer, moves an atom of the slab by about 1.17 Å, so it doesn't simply lie on the face as that was cut.", "On PET-MAD 15 of 112 starts of Si3H8* broke up, so it may split where it reaches the slab, as most of those starts put it in a ready hole in the layer. Its state is only the lowest that stayed whole.", "On PET-MAD 9 of 48 starts of Si3H8* on the clean face broke up, so it may split as it lands. Its state is only the lowest that stayed whole.", "F*, with the layer, moves an atom of the slab by about 1.13 Å, so it doesn't simply lie on the face as that was cut.", "HF*, with the layer, moves an atom of the slab by about 1.17 Å, so it doesn't simply lie on the face as that was cut.", "SiH3SiH2SiH2*, with the layer, moves an atom of the slab by about 1.26 Å, so it doesn't simply lie on the face as that was cut.", "The top, with the layer, moves an atom of the slab by about 1.59 Å, so it doesn't simply lie on the face as that was cut."]}, "run_times": ["a search for a fragment's layers with the learned potential PET-MAD (104 atoms): 5,550 s on 16 vCPUs (AMD EPYC).", "anneals by molecular dynamics, and relaxations with a learned potential, and not DFT (92 atoms): 136 s on one shared H100.", "relaxations with a learned potential, and not DFT (92 atoms): 2 s on one shared H100.", "rev-vdW-DF2 relaxation of a slab in our DFT code, 5 runs (92 atoms): 102 to 454 s each on 16 vCPUs (AMD EPYC, Intel Xeon).", "rev-vdW-DF2 single point on a slab in our DFT code, with a search for lower electronic states, 4 runs (92 to 104 atoms): 50 to 447 s each on 16 vCPUs (AMD EPYC, Intel Xeon).", "a search for a fragment's poses with the learned potential PET-MAD (83 atoms): 602 s on 16 vCPUs (AMD EPYC).", "a search for a step's saddles with the learned potential PET-MAD, 2 runs (84 to 104 atoms): 1,241 to 2,899 s each on 16 vCPUs (AMD EPYC).", "a search for a fragment's poses among spectators with the learned potential PET-MAD (103 atoms): 2,828 s on 16 vCPUs (Intel Xeon).", "rev-vdW-DF2 search for a saddle and its ends in our DFT code, with the learned potential PET-MAD choosing the steps (104 atoms): 917 s on 16 vCPUs (Intel Xeon).", "r²SCAN+rVV10 single point on a slab in our DFT code, with a search for lower electronic states, 2 runs (92 to 104 atoms): 194 to 674 s each on 16 vCPUs (AMD EPYC, Intel Xeon).", "optB88-vdW single point on a slab in our DFT code, with a search for lower electronic states, 2 runs (92 to 104 atoms): 85 to 208 s each on 16 vCPUs (AMD EPYC, Intel Xeon).", "RPBE single point on a slab in our DFT code, with a search for lower electronic states, 2 runs (92 to 104 atoms): 49 to 86 s each on 16 vCPUs (AMD EPYC, Intel Xeon).", "rev-vdW-DF2 force constants of an adsorbate by finite differences in our DFT code, 2 runs (104 atoms): 789 to 998 s each on 16 vCPUs (Intel Xeon)."]}